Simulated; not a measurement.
{"formula": "Hf3CSb", "space_group": "Cmcm", "property": "electric field gradients and quadrupole couplings", "method": {"name": "r²SCAN", "program": "dft", "known_error": "In our tests on 74 crystals, 83 quadrupole couplings of various elements lay typically 10% from the measured ones, and within 25% four times in five, though small ones can be far off."}, "notes": ["The gradients are for atoms at rest. Vzz is the tensor's principal value of largest size. A coupling is the size of eQVzz/h, for the isotope's tabulated quadrupole moment Q (Stone, IAEA, INDC(NDS)-0833, 2021). A site's number counts its element's sites in the structure's order.", "Spin–orbit coupling is left out, which can move the gradients at and beside Hf and Sb. In our tests it moved some heavy elements' by next to nothing, and Bi's in Bi₂Se₃ by over half."], "caution": "Some of these results are doubtful; see the notes after them.", "structure": {"cell": {"a": 3.525, "b": 11.49, "c": 8.88}, "sites": [["Hf", "4c", 0, 0.046, 0.25], ["Hf", "8f", 0, 0.3751, 0.0488], ["C", "4a", 0, 0, 0], ["Sb", "4c", 0, 0.7459, 0.25]], "relaxed_in": "r²SCAN", "starting_structure": "a calculated one from the Alexandria database"}, "values": {"sites": {"Hf1": {"Vzz_1e21_V_per_m2": -38.9, "asymmetry": 0.95, "isotope": "177Hf", "quadrupole_coupling_size_MHz": 3167, "highest_NQR_line_MHz": 613}, "Hf2": {"Vzz_1e21_V_per_m2": 12.8, "asymmetry": 0.32, "isotope": "177Hf", "quadrupole_coupling_size_MHz": 1041, "highest_NQR_line_MHz": 221}, "C": {"Vzz_1e21_V_per_m2": -0.41, "asymmetry": 0.76}, "Sb": {"Vzz_1e21_V_per_m2": -6.58, "asymmetry": 0.82, "Vzz_axis": "along a", "isotope": "121Sb", "quadrupole_coupling_size_MHz": 86.4, "highest_NQR_line_MHz": 23.5}}}, "ground_state": {"method": "r²SCAN", "program": "dft", "energy_above_hull_meV_per_atom": 0, "magnetic_order": "none"}, "notes_on_the_results": {"notes": ["By Löwdin's projections, Sb's p orbital along the axis of Vzz holds 1.23 electrons, and the two across it 1.23 each on average. These counts move charge from anions to cations, so they compare only between sites with like neighbours, and to about 0.03 electron. In our tests an imbalance of under 0.2 electron followed the gradient poorly.", "At Hf1, Hf2 and C, a coarser mesh of k-points may change the gradient by up to a quarter, or by 0.04 × 10²¹ V/m² where it is small.", "Where the asymmetry is near 1, Vzz's sign and axis say little."]}, "run_times": {"this_property": ["r²SCAN single point with electric field gradients, 2 runs (10 atoms): 22 s (1,080 k-points) and 37 s (2,304 k-points) on 16 vCPUs (AMD EPYC).", "r²SCAN single point (10 atoms, 576 k-points): 59 s on 4 vCPUs (AMD EPYC).", "Together these used 20 vCPU-minutes."]}}